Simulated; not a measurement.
{"formula": "Sc3HfPd4", "space_group": "R-3m", "property": "orbital make-up of the electronic states", "method": {"name": "r²SCAN, with Löwdin's projections of the states", "program": "our DFT code", "known_error": "In our tests on 61 crystals, our DFT code and VASP agreed within 0.05 eV on a centre and 1 point on a share nine times in ten, but another choice of orbitals often changes a share by 10 to 60% of itself, and typically moves a centre by 0.1 eV, or by 0.3 for an early metal's d and 0.7 for a metal's p."}, "notes": ["Our DFT code projects the states on free atoms' orbitals, made orthogonal by Löwdin's method, and our own script averages over energy, so counts and shares are approximate.", "A shell's centre is the mean energy of the middle 80% of its filled states, over all its element's atoms, and its marks are the means around their 10% and 90% points. Its count includes its share of the bonds, so a formally empty shell has one too.", "Energies are from the Fermi level, and states are counted down to −12 eV, or −17 for Sc 3d and Hf 5d. A shell may have gaps between its marks, so its centre is a mean and needn't be a level. Weight in a distant band can pull a mark far out, and the centre too.", "Densities of states are of both spins, and are converged to about 5%, except beside narrow peaks and in dips. Those at the Fermi level are averaged over about 0.1 eV, so beside a steep edge they take in its tail.", "The rest of the states lies in shells that aren't named, such as most elements' outer s, or in no orbital, as between the atoms. Most metals' empty p shells aren't projected on, so their neighbours' counts and shares take in part of that weight.", "The d shell of Sc is wide enough to take in part of the neighbours' states, so its weight in the filled states and at the Fermi level can be too high.", "These states are calculated without spin–orbit coupling, which would split Hf 5d."], "structure": {"cell": {"a": 4.663, "c": 23.012}, "sites": [["Sc", "3a", 0, 0, 0], ["Sc", "6c", 0, 0, 0.2524], ["Hf", "3b", 0, 0, 0.5], ["Pd", "6c", 0, 0, 0.1297], ["Pd", "6c", 0, 0, 0.3804]], "relaxed_in": "r²SCAN", "starting_structure": "a calculated one from the Alexandria database"}, "values": {"filled_shells": {"Sc 3d": {"electrons_per_atom": 1.7, "centre_eV": -2.43, "lower_mark_eV": -4.7, "upper_mark_eV": -0.3}, "Hf 5d": {"electrons_per_atom": 2.9, "centre_eV": -2.88, "lower_mark_eV": -4.9, "upper_mark_eV": -0.4}, "Pd 4d": {"electrons_per_atom": 9.2, "centre_eV": -3.82, "lower_mark_eV": -4.8, "upper_mark_eV": -2.6}}, "states_at_the_fermi_level_per_eV_per_atom": 0.63, "mean_states_per_eV_per_atom_in_ranges_from_the_fermi_level": {"−1.5 to 0 eV": 0.52, "−0.3 to 0 eV": 0.6, "0 to 0.3 eV": 0.75, "0 to 1.5 eV": 1.13}, "shares_at_the_fermi_level_percent": {"Sc 3d": 43, "Hf 5d": 17, "Pd 4d": 15, "the rest": 25}, "states_at_the_fermi_level_per_eV_per_atom_of_its_element": {"Sc 3d": 0.72, "Hf 5d": 0.85, "Pd 4d": 0.19}}, "ground_state": {"method": "r²SCAN", "program": "our DFT code", "energy_above_hull_meV_per_atom": 17, "magnetic_order": "none"}, "notes_on_the_results": {"notes": ["Within 1.5 eV of the Fermi level the density of states, per eV and atom and averaged over about 0.1 eV, is highest (1.83) at +1.00 eV. It stays above half of that from +0.33 to +1.18 eV. Within 1.5 eV of the Fermi level it is lowest (0.39) at −1.25 eV."]}, "run_times": {"this_property": ["Our DFT code, r²SCAN single point with density of states (8 atoms, 9×9×9 k-mesh, 17×17×17 k-mesh for the density of states): 32 s on 16 vCPUs (AMD EPYC)."]}}